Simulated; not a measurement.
{"property": "capture of carriers at a defect's level", "host": "crystalline InGaZnO₄, with Ga and Zn ordered in rows", "formula": "InGaZnO4", "space_group": "P2/m", "defect": "Al on a site of Ga next to an interstitial F", "symbol": "Al_Ga–F_i", "level": "(0/-1)", "series": ["Capture at the levels of Al_Ga–F_i in crystalline InGaZnO₄, with Ga and Zn ordered in rows", "Capture at the (0/-1) level of Al_Ga in crystalline InGaZnO₄, with Ga and Zn ordered in rows, alone and with a neighbouring defect", "Capture at the (0/-1) level of F_i in crystalline InGaZnO₄, with Ga and Zn ordered in rows, alone and with a neighbouring defect"], "method": "Every value is calculated by DFT, and not measured, in our plane-wave PAW DFT code. Each is under its method's name: the screened hybrid HSE06; DD-r²SCAN, which is r²SCAN with a share of 1/ε∞ = 0.247 of unscreened exact exchange; the middle-range hybrid HISS; or plain r²SCAN, whose gap is too narrow. The cell has 168 sites, on r²SCAN's lattice, with one mean-value k-point and smooth cutoffs centred on 510 eV (HSE06 and HISS) and 570 eV (DD-r²SCAN and r²SCAN). Each charge's start came from a search of many sites, shapes and spins in r²SCAN and HSE06, on an earlier build. HSE06 relaxed those starts. To find two states that a downhill path joins, one charge's structure is then given the other charge and relaxed. Each method relaxed both states at those spins, and followed each along the line through the minima, with closed shells kept unpolarised. Lower electronic states were searched for at both minima's structures, and not at the other points. The points take a looser SCF tolerance than the default, which moved a test's energy by under 0.2 meV. Where the carrier leaves its orbital on the defect, the difference of the two curves is extended as a straight line. Levels have Kumagai and Oba's correction (Phys. Rev. B 89, 195205), and count from that method's own band edges. The ions beyond the cell are added, as a second vibration that a point charge displaces, to the relaxation energies, Huang–Rhys factors, light, barriers and cross-sections. Cross-sections follow Alkauskas, Yan and Van de Walle (Phys. Rev. B 90, 075202), on each method's anharmonic curves. All take HSE06's electron–phonon coupling with the bands within 26 meV of the edge, uncorrected for the cell's charge, and a point charge's Sommerfeld factor at HSE06's harmonic mean mass. That analysis is by our own code. There is no spin–orbit coupling, dispersion term, vibrational entropy or narrowing of the gap by vibrations.", "lab_check": {"result": "This kind missed most of the marks that were set before it was compared with measurements. Only its levels passed. The figures are HSE06's, mostly for Si, Ge and GaN, and no gate oxide or silicon nitride was checked.", "levels": "Passed in HSE06 and DD-r²SCAN, and missed in the other two. 55 of 57 were found, and missed by 0.13 eV on average (10% of the gap), and by up to 0.67. DD-r²SCAN's missed by 0.13, HISS's by 0.18 and r²SCAN's by 0.28. Differences within a host missed by 0.14 eV, which is 90% of their mean size, though those over 0.2 eV had the right sign in 93% of pairs. The only three in oxides (Ga₂O₃ and ZnO) were all about 0.4 eV too shallow (34 to 71% of their depth). HSE06's gaps of GaN and AlN are 8% too narrow, and the other hybrids' 5 to 16% too wide. Oxides' gaps may be further off.", "relaxation_energies": "Missed. 20 were too large by 0.17 eV on average (53% of the measured mean), as an offset and not a factor, and the other hybrids' were larger still. In GaN about 0.07 eV of that comes from how the measured ones are defined. Changes within a host were good to 28%, and those over 0.1 eV had the right sign in 96% of pairs. Ten phonon energies were 37% too low, largely as they leave out the ions beyond the cell.", "light": "Missed. All 16 energies were too low, by 0.45 eV on average (17%; DD-r²SCAN's missed by 12% and HISS's by 11%) and by up to 1.3 in ZnO, though changes over 0.2 eV within a host all had the right sign. Ten widths in GaN were within 11% on average, but their order was unreliable.", "cross_sections": "Missed badly. 30 of 44 got a value. The 16 that release under three times their relaxation energy were off by a median factor of 10, and by up to 10⁵. The other 14 were off by a median factor of about 6,000, and by up to 10¹⁰ or more, nearly all too low, as were all 7 at attractive centres.", "barriers": "Missed. The cross-sections' own had a value for only 11, which missed by 0.02 eV on average, or as much as their size. Of the 16 classical barriers on the curves, 8 were under 0.1 eV, and the rest were 0.12 to 2.3 eV. So a high barrier or a small cross-section here doesn't show that the real capture is slow."}, "known_error": "A random sample, of 69 levels of 25 defects, was repeated in HSE06 in a cell about twice as large, at one k-point. In gaps over 2 eV the levels moved by 0.3% of the gap on average, the relaxation energies by 1.5% of their mean and the barriers by 5% of theirs. In narrower gaps those were 1.3%, 7% and 27%, the last mostly in a few cases. Cross-sections typically moved under twofold, but at worst by over 10⁵ (in Ge). By the later, fuller set of those repeats, about one in nine distances between the minima, and one in seven Huang–Rhys factors, moved by 10% or more. Searching 26 crossings in all coordinates changed their barriers by about 20% of their mean, and lowered 5 by over 0.1 eV. In a small cell, VASP's HSE06 repeated 172 sums of the two relaxation energies to 0.3% of their mean in the wider gaps, and to 0.5% in the narrower. In one more it ended in another electronic state, and was 55% higher. A barrier that rests on an extended curve is rough. Searching 61 defects again, with three times the random moves, found a lower state at 7 of their 183 stable charges (4%).", "definitions": "Q is the mass-weighted distance along the straight line from the higher charge's minimum (x = 0) to the lower's (x = 1). A charge's relaxation energy is its energy at the other's structure above its own minimum. Its phonon energy is from the cell's curvature along Q about that minimum, and its Huang–Rhys factor counts the phonons in its relaxation. A barrier on the curves is the least classical energy at which the two states meet, with the carrier at its band's edge. Tunnelling or a crossing off the line can make a real activation energy far lower, and a repulsive centre's field adds to it. Marcus's is (released − λ)²/4λ, for the mean relaxation energy λ, where the two are within twofold. A capture is inverted if it releases more than the final charge's relaxation energy. Light's energies are vertical ones, between the level and that band's edge. They're given where they lie in the gap and both charges keep the carrier on the defect, and don't show that it glows. A width is at half height, for a Gaussian. It takes one vibration along the line for all those in the cell, and so is narrower than they would give wherever soft and stiff ones both take part. A cross-section is for direct capture by many phonons alone, into one final structure, and is the coefficient over √(3kT/m), with the density-of-states mass. It leaves out capture through excited or hydrogen-like states, other vibrations, Auger capture and light, so a real one can be far larger. The carrier is taken to be in its band, though many oxides trap holes by themselves. A host's atom between the sites, with an empty site beside it, has sometimes just swung aside by about 1 Å, with its bonds whole. A small v is a vacancy.", "notes_with_values_in_HSE06_unless_they_name_another_method": ["Some of these results are doubtful; see the notes after them."], "band_gap_eV": {"HSE06": 3.02, "DD-r²SCAN": 4.08, "HISS": 4.04, "r²SCAN": 1.79}, "level_above_valence_band_eV": {"HSE06": 0.99, "DD-r²SCAN": 1.63, "HISS": 1.54, "r²SCAN": 0.25}, "distance_between_the_minima_u½Å": {"HSE06": 4.43, "DD-r²SCAN": 4.33, "HISS": 4.47, "r²SCAN": 1.6}, "longest_move_of_an_atom_Å": {"HSE06": 0.47, "DD-r²SCAN": 0.41, "HISS": 0.4, "r²SCAN": 0.17}, "part_of_each_relaxation_energy_from_ions_beyond_the_cell_eV": 0.26, "states": [{"charge": 0, "net_spin_μB": 1, "structure_in_HSE06": "One Al lies on a 5-fold site of Ga, with 1 F at 1.78 Å and 5 O at 1.83 to 2.07 Å. One F lies between the sites, with 1 Al at 1.78 Å, 2 Zn at 1.97 to 2.13 Å and 4 O at 2.19 to 2.54 Å. Those two atoms are 1.78 Å apart. Of the host's other atoms, these have drawn apart: Zn–O from 2.00 to 2.74 Å.", "relaxation_is_a_rough_one_from_an_extended_curve_in": "r²SCAN", "relaxation_energy_eV": {"HSE06": 0.94, "DD-r²SCAN": 1.19, "HISS": 1.37, "r²SCAN": 0.42}, "phonon_energy_meV": {"HSE06": 21, "DD-r²SCAN": 23, "HISS": 23, "r²SCAN": 23}, "Huang_Rhys_factor": {"HSE06": 36.0, "DD-r²SCAN": 44.0, "HISS": 51.0, "r²SCAN": 10.0}}, {"charge": -1, "net_spin_μB": 0, "structure_in_HSE06": "One Al lies on a 5-fold site of Ga, with 1 F at 1.82 Å and 5 O at 1.88 to 2.10 Å. One F lies between the sites, with 1 Al at 1.82 Å, 2 Zn at 2.00 Å and 6 O at 2.27 to 2.54 Å. Those two atoms are 1.82 Å apart.", "relaxation_energy_eV": {"HSE06": 1.53, "DD-r²SCAN": 1.52, "HISS": 1.56, "r²SCAN": 0.48}, "phonon_energy_meV": {"HSE06": 26, "DD-r²SCAN": 27, "HISS": 27, "r²SCAN": 27}, "Huang_Rhys_factor": {"HSE06": 52.0, "DD-r²SCAN": 50.0, "HISS": 52.0, "r²SCAN": 12.0}}], "electron_capture": {"reaction": "Al_Ga–F_i(0) + e⁻ → Al_Ga–F_i(-1)", "centre": "neutral", "energy_released_eV": {"HSE06": 2.03, "DD-r²SCAN": 2.46, "HISS": 2.51, "r²SCAN": 1.54}, "barrier_on_the_curves_eV": {"HSE06": 0.04}, "Marcus's_barrier_eV": {"HSE06": 0.13, "DD-r²SCAN": 0.22, "HISS": 0.19, "r²SCAN": 0.67}, "emitted_light_eV": {"HSE06": 0.5, "DD-r²SCAN": 0.93, "HISS": 0.95, "r²SCAN": 1.06}, "its_width_at_0_K_eV": {"DD-r²SCAN": 0.5, "HISS": 0.5, "r²SCAN": 0.37}, "absorbed_light_that_frees_the_carrier_eV": {"HSE06": 2.96, "DD-r²SCAN": 3.64, "HISS": 3.88}, "doubts_on_the_cross_section": "In HSE06 the curves cross close to the minimum at which the coupling was taken, where a coupling that is linear in the move vanishes, so the cross-section may be off tenfold or more, mostly by being too small. With the coupling at Al_Ga–F_i(-1) instead, HSE06 gives 5.9e-16 cm², though that coupling may be another orbital's.", "direct_multiphonon_cross_section_at_300_K_cm²": {"HSE06": 2.9e-17, "DD-r²SCAN": 1.9e-18, "HISS": 1.5e-18}, "its_range_among_the_hybrids_in_decades": 1.3, "in_HSE06": {"coupling_eV_per_u½Å": 0.014, "coupling_taken_at": "Al_Ga–F_i(0)", "Sommerfeld_factor_at_300_K": 1.0, "coefficient_at_300_K_cm³_per_s": 6.8e-10, "cross_section_cm²": {"150 K": 2e-17, "450 K": 3.3e-17}, "its_activation_energy_near_300_K_eV": 0.01}}, "hole_capture": {"reaction": "Al_Ga–F_i(-1) + h⁺ → Al_Ga–F_i(0)", "centre": "attractive", "energy_released_eV": {"HSE06": 0.99, "DD-r²SCAN": 1.63, "HISS": 1.54, "r²SCAN": 0.25}, "barrier_rests_on_an_extended_curve_in": "HSE06, DD-r²SCAN, HISS and r²SCAN", "barrier_on_the_curves_eV": {"HSE06": 0.0, "DD-r²SCAN": 0.03, "HISS": 0.0, "r²SCAN": 0.02}, "Marcus's_barrier_eV": {"HSE06": 0.01, "DD-r²SCAN": 0.01, "HISS": 0.0, "r²SCAN": 0.02}, "emitted_light_eV": {"HSE06": 0.06, "DD-r²SCAN": 0.44, "HISS": 0.17}, "absorbed_light_that_frees_the_carrier_eV": {"HSE06": 2.52, "DD-r²SCAN": 3.15, "HISS": 3.1, "r²SCAN": 0.73}, "doubts_on_the_cross_section": "A value over 2.1e-14 cm² passes what s-wave scattering allows at 300 K, so it only shows that the capture is very fast.", "direct_multiphonon_cross_section_at_300_K_cm²": {"HSE06": 1.5e-12, "DD-r²SCAN": 5.7e-13, "HISS": 1.3e-12}, "its_range_among_the_hybrids_in_decades": 0.4, "in_HSE06": {"coupling_eV_per_u½Å": 0.033, "coupling_taken_at": "Al_Ga–F_i(0)", "Sommerfeld_factor_at_300_K": 18.0, "coefficient_at_300_K_cm³_per_s": 1.2e-05, "cross_section_cm²": {"150 K": 3.6e-12, "450 K": 8.7e-13}, "its_activation_energy_near_300_K_eV": -0.03}}, "agreement_between_methods": {"the_level_lies": {"in the gap's lower half": "HSE06, DD-r²SCAN, HISS and r²SCAN"}, "the_lower_barrier_on_the_curves_is": {"neither, within 0.05 eV or both too high": "HSE06", "the hole's": "DD-r²SCAN, HISS and r²SCAN"}, "the_electron's_capture_is": {"inverted": "HSE06, DD-r²SCAN, HISS and r²SCAN"}, "the_hole's_capture_is": {"inverted": "HSE06, DD-r²SCAN and HISS", "not inverted": "r²SCAN"}, "range_of_λ_among_the_hybrids_as_percent_of_its_mean": 17}, "atoms_in_HSE06": {"orbital_that_takes_the_carrier": "By Löwdin's projections at x = 0.5 and one k-point, which can make like atoms differ, it has 57% on O5 (mostly p) and 18% on O8 (mostly p), and 4% on the half of the atoms that is furthest from the defect.", "bonds_and_near_distances_that_change_most_Å_from_0_to_-1": ["Zn1–O5 2.737 → 2.182", "O5–O8 2.34 → 2.64", "O5–Al1 2.069 → 1.911", "Zn2–F1 2.130 → 1.995", "O6–Zn1 1.984 → 2.097", "Ga1–O8 2.353 → 2.248", "Zn3–O2 2.288 → 2.190"], "columns": "atom | place at x = 0, in Å from the defect's middle | move to x = 1, in Å | moments at x = 0 and 1, in μB | Bader charges likewise", "nearest_atoms": ["Al1 | 0.83 0.30 -0.08 | -0.12 0.03 0.06 | 0.01 0.00 | 2.59 2.59", "F1 | -0.83 -0.30 0.08 | 0.03 -0.23 0.40 | 0.04 0.00 | -0.84 -0.86", "O1 | 2.38 1.27 -0.30 | -0.06 0.00 0.00 | 0.00 0.00 | -1.46 -1.46", "O2 | 1.08 -1.54 -0.23 | 0.01 0.02 -0.07 | 0.00 0.00 | -1.45 -1.44", "O3 | 0.83 0.43 1.84 | 0.05 0.00 0.06 | 0.01 0.00 | -1.42 -1.41", "Zn1 | -2.73 0.22 0.04 | 0.23 0.17 -0.04 | 0.00 0.00 | 1.39 1.40", "O4 | 0.82 0.37 -2.09 | -0.03 0.01 -0.03 | 0.01 0.00 | -1.40 -1.40", "O5 | -0.55 1.80 -0.43 | -0.15 -0.21 0.12 | 0.66 0.00 | -0.95 -1.44", "Zn2 | -0.82 -2.43 0.01 | -0.02 -0.04 0.00 | 0.00 0.00 | 1.40 1.40", "O6 | -2.71 -1.72 -0.38 | 0.01 0.07 -0.04 | 0.00 0.00 | -1.33 -1.34", "O7 | -2.51 0.42 2.01 | -0.03 0.02 0.02 | 0.00 0.00 | -1.30 -1.29", "Zn3 | 0.83 -1.58 -2.50 | 0.00 0.01 0.03 | 0.00 0.00 | 1.36 1.36", "Ga1 | -0.81 3.53 0.12 | -0.01 -0.16 -0.12 | 0.01 0.00 | 1.97 1.98", "O8 | -0.78 3.28 -2.22 | -0.03 0.09 -0.03 | 0.21 0.00 | -1.23 -1.35"]}, "curves_in_HSE06": {"columns": "x | Q in u½Å | the cell's energy in eV above its own minimum, of Al_Ga–F_i(0) | of Al_Ga–F_i(-1). Brackets mark a point that the curve leaves out, as one charge's electrons are changing their state there or before it, and a dash one that wasn't obtained.", "points": ["-1.38 | -6.13 | 2.607 | (6.356)", "-1.04 | -4.61 | 1.414 | (4.905)", "-0.71 | -3.14 | 0.622 | 3.540", "-0.38 | -1.69 | 0.169 | 2.344", "0.00 | 0.00 | 0.000 | 1.267", "0.25 | 1.11 | 0.061 | 0.739", "0.50 | 2.21 | 0.228 | 0.345", "0.75 | 3.32 | 0.462 | 0.092", "1.00 | 4.43 | (0.676) | 0.000", "1.31 | 5.82 | (0.932) | 0.180", "1.56 | 6.91 | – | 0.647", "1.79 | 7.91 | – | 1.459", "1.99 | 8.82 | – | 2.675"]}, "host_crystal": {"primitive_cell_Å": ["6.6346 0.0248 0.0275", "-1.6479 2.8543 0.0000", "1.6985 0.9806 8.6074"], "supercell_matrix": [[-2, -3, 1], [0, 3, -1], [-1, -3, -1]], "nearest_image_Å": 13.2, "means_over_directions_in_r²SCAN": {"optical_permittivity": 4.05, "static_permittivity": 11.9, "mean_longitudinal_optical_phonon_meV": 70}, "masses_of_one_band_and_valley_in_HSE06": {"electron": {"density_of_states": 0.25, "harmonic_mean": 0.25}, "hole": {"density_of_states": 2.1, "harmonic_mean": 1.7}}}, "notes_on_the_results": {"notes_with_values_in_HSE06_unless_they_name_another_method": ["In HSE06, DD-r²SCAN and HISS the carrier changes its orbital on the defect between the minima. The curves keep to one orbital, so barriers beyond that change are less sure.", "In r²SCAN an atom ended over 0.25 Å from its start, so the values are for another structure than HSE06's."]}, "run_times": ["HSE06 relaxation and search for lower electronic states in our DFT code, 3 runs (169 atoms): 24 to 29 s each on one H100.", "HSE06 in our DFT code: both charges' relaxations, the points of both curves, and the searches for lower electronic states (169 atoms): 219 s on one H100.", "HSE06 relaxation of the perfect supercell, and band edges in the primitive cell, in our DFT code (168 atoms): 20 s on one H200.", "HSE06 electron–phonon couplings with the band edges in our DFT code (169 atoms): 162 s on one H100.", "DD-r²SCAN in our DFT code: both charges' relaxations, the points of both curves, and the searches for lower electronic states (169 atoms): 321 s on one H100.", "DD-r²SCAN relaxation of the perfect supercell, and band edges in the primitive cell, in our DFT code (168 atoms): 20 s on one H200.", "HISS in our DFT code: both charges' relaxations, the points of both curves, and the searches for lower electronic states (169 atoms): 320 s on one H100.", "HISS relaxation of the perfect supercell, and band edges in the primitive cell, in our DFT code (168 atoms): 41 s on one H200.", "r²SCAN in our DFT code: both charges' relaxations, the points of both curves, and the searches for lower electronic states (169 atoms): 1,295 s on 32 vCPUs (AMD EPYC 9755).", "r²SCAN relaxation of the perfect supercell, and band edges in the primitive cell, in our DFT code (168 atoms): 36 s on 32 vCPUs (AMD EPYC)."]}